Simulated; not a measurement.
{"reaction": "V(O)Et3 → V(O)Et2 + Et", "what": "Loss of Et from triethyloxovanadium as a radical, in the gas", "ligands": {"Et": "ethyl"}, "about": "Each species is calculated as one uncharged molecule in vacuum, in its lowest form found, whatever its form in a real solid, liquid or vapour. Molecules are chosen to fill series, and some have never been made.", "series": ["Loss of Et from M(O)Et3 as a radical, in the gas", "Loss of X from V(O)X3 as a radical, in the gas"], "method": {"program": "The DFT code, in Gaussian basis sets, with all electrons and scalar relativity (X2C).", "structures": "Shapes, conformers and spins were searched with the learned potential OrbMol-v2. The lowest few of each spin were then relaxed in PBE0-D3(BJ), which also gave the harmonic vibrations. That used x2c-TZVPPall on C and H, and the energies' basis on other atoms.", "energies": "Single points on those structures, each with a search for lower electronic states, in x2c-TZVPPall (quadruple zeta from K on) with added diffuse functions, and with no counterpoise correction. Open shells are unrestricted, and so is a singlet where that lowers it. Each species has the spin that is lowest in ωB97M-V, which is the main method. ωB97M(2) is a double hybrid. Its second-order term can fail badly for a partly filled d shell, above all in the first row.", "CCSD(T)": "On restricted Hartree–Fock orbitals, in x2c-TZVPPall, plus MP2's change on going to x2c-QZVPPall with added diffuse functions. Hf to Hg instead have cc-pwCVTZ-PP and cc-pwCVQZ-PP, with core potentials. The valence is correlated, with any shells just under it, and the rest is frozen. It isn't extrapolated to a complete basis.", "thermal_terms": "An ideal gas at 1 bar, of rigid rotors with PBE0-D3(BJ)'s unscaled harmonic vibrations. The entropy of modes under about 100 cm⁻¹ is damped by Grimme's formula. Only one conformer counts, so entropies and free energies of floppy molecules are rough. All the methods share these terms, and the spin–orbit shift.", "charges_and_bond_orders": "Intrinsic charges and spin populations come from the DFT code's own form of intrinsic atomic orbitals, and bond orders are Wiberg–Mayer indices in similar orbitals.", "spin_orbit_coupling": "Only degenerate radicals' first-order lowering is counted, from their PBE0 orbitals, or for a free atom from the DFT code's built-in PBE atom."}, "check_against_measurements": "On 30 measured transition metals' bond enthalpies (nearly all to F, Cl or methyl, and none of them to Zr or Hf), ωB97M-V is off by a mean of 18 kJ/mol (4.8%), and passes the marks that were set beforehand. Its changes between like molecules are 23% off, and 47 of the 49 clear ones have the right sign. The other methods' mean errors are PBE0-D3(BJ) 3.7%, r²SCAN-D4 6.2%, ωB97M(2) 5.3%, CCSD(T) 3.8% on 25. CCSD(T)'s leaves out 1 case with a free Cu atom or opposed spins, withheld by a rule made after this check showed that such values can be far off.", "check_of_the_search": "Of 139 random reactions that were searched again, with 2.5 times the effort and other random starts, 0 of 263 species and 2 of 32 saddles came out over 4 kJ/mol lower. The largest fall in a barrier was 41 kJ/mol (13%). The reaction enthalpies moved by a mean of 0.1 kJ/mol (0.04%). That leaves out 1 whose repeat hadn't ended.", "products_less_reactants": {"enthalpy_at_298_K_kJ_per_mol": {"ωB97M-V": 186.3, "PBE0-D3(BJ)": 186.3, "r²SCAN-D4": 200.4, "ωB97M(2)": 217.1, "CCSD(T)": 204.5}, "agreement": "The 5 values agree on its sign. They span 31 kJ/mol, or 17% of ωB97M-V's.", "its_parts_kJ_per_mol": {"ωB97M-V electronic energy": 199.2, "spin–orbit shift": 0.0, "PBE0-D3(BJ) zero-point energy": -13.5, "heating to 298 K": 0.5}, "PBE0-D3(BJ)_entropy_at_298_K_J_per_mol_K": 164, "ωB97M-V_Gibbs_energy_at_1_bar_kJ_per_mol": {"298 K": 137, "500 K": 102, "700 K": 67}, "D3(BJ)_dispersion's_part_of_PBE0's_value_kJ_per_mol": 13.1}, "the_broken_bond_in_PBE0-D3(BJ)": {"ligand": "Et", "distances_Å": {"V–C": 2.013}, "bond_order": 0.84, "relaxed_force_constant_N_per_m": 208, "ligand's_intrinsic_charge_e": -0.29, "ligand's_Bader_charge_e": -0.36, "electronic_energy_to_part_the_unrelaxed_fragments_kJ_per_mol": 264, "their_relaxation_afterwards_kJ_per_mol": {"the rest": -35, "the ligand": -28}}, "ceilings_on_the_rate": {"method": "A rough ceiling, as no path was searched: the equilibrium constant, times the rate at which the two products would rejoin if every collision of hard spheres 5 Å across did so, and at most kT/h. A barrier to rejoining, a change of spin or the need to line up makes the real rate lower, perhaps by powers of ten. It's the forward rate alone, in the high-pressure limit, so a small molecule at a reactor's pressure can be far slower, and a surface far faster. The rates aren't checked against measurements, and an error of 10 kJ/mol changes one 8-fold at 300 °C. The methods share their entropies, whose error can be tenfold too, and isn't in the spread.", "200 °C": {"log10_of_the_rate_per_s": {"ωB97M-V": -1.9, "PBE0-D3(BJ)": -1.9, "r²SCAN-D4": -3.5, "ωB97M(2)": -5.3, "CCSD(T)": -3.9}, "spread_across_methods_in_powers_of_ten": 3.4, "in_ωB97M-V": {"set_by": "the products' parting", "ΔH_kJ_per_mol": 185, "log10_of_the_prefactor_of_exp(−ΔH/RT)_per_s": 18.5}}, "300 °C": {"log10_of_the_rate_per_s": {"ωB97M-V": 1.7, "PBE0-D3(BJ)": 1.7, "r²SCAN-D4": 0.4, "ωB97M(2)": -1.1, "CCSD(T)": 0.0}, "spread_across_methods_in_powers_of_ten": 2.8, "in_ωB97M-V": {"set_by": "the products' parting", "ΔH_kJ_per_mol": 184, "log10_of_the_prefactor_of_exp(−ΔH/RT)_per_s": 18.5}}, "400 °C": {"log10_of_the_rate_per_s": {"ωB97M-V": 4.2, "PBE0-D3(BJ)": 4.2, "r²SCAN-D4": 3.1, "ωB97M(2)": 1.8, "CCSD(T)": 2.8}, "spread_across_methods_in_powers_of_ten": 2.4, "in_ωB97M-V": {"set_by": "the products' parting", "ΔH_kJ_per_mol": 183, "log10_of_the_prefactor_of_exp(−ΔH/RT)_per_s": 18.4}}}, "species": [{"species": "V(O)Et3", "name": "triethyloxovanadium", "formula": "C6H15OV", "spin": "singlet", "starts_relaxed": {"by the learned potential": 32, "by DFT, until clearly higher": 3}, "in_PBE0-D3(BJ)": {"bonds_to_the_centre": [{"ligand": "O", "count": 1, "distances_Å": {"V–O": 1.559}, "bond_order": 2.09, "relaxed_force_constant_N_per_m": 874, "ligand's_intrinsic_charge_e": -0.49}, {"ligand": "Et", "count": 3, "distances_Å": {"V–C": 2.004}, "bond_order": 0.85, "relaxed_force_constant_N_per_m": 204, "ligand's_intrinsic_charge_e": -0.28}], "angles_degrees": {"C–V–C": [111, 112], "C–V–O": [107, 108]}, "centre's_charge_e": {"intrinsic": 1.33, "Bader": 1.89}, "dipole_moment_D": 2.76, "highest_filled_level_eV": -7.49, "orbital_gap_eV": 5.68, "zero_point_energy_kJ_per_mol": 511.4, "entropy_at_298_K_J_per_mol_K": 476, "strongest_harmonic_infrared_bands_[cm⁻¹,km/mol]": [[577, 69], [616, 65], [1113, 211], [3025, 63], [3034, 50]], "atoms_Å": "V 0.000 0.000 0.000; O 1.518 0.146 0.324; C 0.041 -2.586 1.595; C -0.743 -1.320 1.312; H 0.182 -3.178 0.688; H -0.465 -3.227 2.323; H 1.031 -2.350 1.986; H -0.864 -0.703 2.214; H -1.752 -1.532 0.928; C -1.555 -0.668 -2.408; C -0.130 -0.714 -1.877; H -2.260 -1.179 -1.745; H -1.638 -1.154 -3.385; H -1.909 0.358 -2.533; H 0.237 -1.744 -1.776; H 0.575 -0.187 -2.525; C -2.342 1.687 0.461; C -0.852 1.812 0.174; H -2.848 1.011 -0.234; H -2.527 1.312 1.470; H -2.851 2.653 0.380; H -0.334 2.440 0.900; H -0.665 2.240 -0.822"}}, {"species": "V(O)Et2", "name": "diethyloxovanadium", "formula": "C4H10OV", "spin": "doublet", "⟨S²⟩_in_ωB97M-V": 0.763, "starts_relaxed": {"by the learned potential": 32, "by DFT, until clearly higher": 2}, "in_PBE0-D3(BJ)": {"bonds_to_the_centre": [{"ligand": "O", "count": 1, "distances_Å": {"V–O": 1.57}, "bond_order": 2.06, "relaxed_force_constant_N_per_m": 828, "ligand's_intrinsic_charge_e": -0.55}, {"ligand": "Et", "count": 2, "distances_Å": {"V–C": 2.037}, "bond_order": 0.71, "relaxed_force_constant_N_per_m": 206, "ligand's_intrinsic_charge_e": -0.33}], "angles_degrees": {"C–V–C": [123], "C–V–O": [119]}, "centre's_charge_e": {"intrinsic": 1.22, "Bader": 1.73}, "centre's_intrinsic_spin_population": 1.14, "dipole_moment_D": 3.16, "highest_filled_level_eV": -6.32, "orbital_gap_eV": 5.2, "zero_point_energy_kJ_per_mol": 342.1, "entropy_at_298_K_J_per_mol_K": 385, "strongest_harmonic_infrared_bands_[cm⁻¹,km/mol]": [[623, 33], [1094, 188], [1110, 68], [2471, 73], [3086, 30]], "atoms_Å": "V 0.000 0.000 0.000; O -1.359 0.778 0.119; C -0.228 -2.319 -0.051; C 0.297 -1.630 1.184; H -0.344 -1.619 -0.962; H 0.432 -3.072 -0.482; H -1.230 -2.728 0.062; H 1.332 -1.878 1.420; H -0.338 -1.744 2.057; C 1.881 1.373 -0.094; C 1.388 0.666 -1.333; H 1.345 1.047 0.874; H 2.912 1.160 0.187; H 1.717 2.449 -0.105; H 2.085 -0.075 -1.723; H 1.052 1.335 -2.119"}}, {"species": "Et", "name": "ethyl radical", "formula": "C2H5", "smiles": "[CH2]C", "spin": "doublet", "⟨S²⟩_in_ωB97M-V": 0.753}], "run_times": ["search over shapes, conformers and spins, with the learned potential OrbMol-v2, 3 runs (7 to 23 atoms): 14 to 187 s each on 4 vCPUs (AMD EPYC, Intel Xeon).", "PBE0-D3(BJ) relaxations and vibrations, in the DFT code, 2 runs (16 to 23 atoms): 291 to 392 s each on 8 vCPUs (AMD EPYC).", "single points in four functionals, with PBE0's charges and bond orders, in the DFT code, 2 runs (16 to 23 atoms): 177 to 197 s each on 8 vCPUs (AMD EPYC).", "PBE0-D3(BJ) relaxations and vibrations, in the DFT code (7 atoms): 20 s on 4 vCPUs (AMD EPYC).", "single points in four functionals, with PBE0's charges and bond orders, in the DFT code (7 atoms): 19 s on 4 vCPUs (AMD EPYC).", "CCSD(T) in a triple-zeta basis, and MP2 in a quadruple-zeta one, in the DFT code (23 atoms): 1,007 s on 32 vCPUs (Intel Xeon).", "CCSD(T) in a triple-zeta basis, and MP2 in a quadruple-zeta one, in the DFT code (16 atoms): 1,815 s on 16 vCPUs (AMD EPYC).", "CCSD(T) in a triple-zeta basis, and MP2 in a quadruple-zeta one, in the DFT code (7 atoms): 9 s on 4 vCPUs (AMD EPYC).", "PBE0-D3(BJ) single points of the two unrelaxed fragments, in the DFT code (16 atoms): 12 s on 8 vCPUs (AMD EPYC)."]}